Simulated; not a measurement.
{"formula": "MgSiO3", "space_group": "R-3", "property": "relaxed structure and ground state", "method": {"name": "r²SCAN", "program": "VASP 6.6.1", "in_general": "The crystal is relaxed with density functional theory in VASP, a plane-wave PAW code, using r²SCAN, a meta-GGA functional, with spin. DFT starts from a learned potential's guess (PET-MAD or PET-OMat) where that lies near the starting structure, and from the starting structure too where the guess goes far. A few collinear magnetic orders are tried wherever a moment survives, and the relaxation keeps the starting symmetry unless such an order lowers it. All this is at 0 K, for perfectly ordered crystals, without zero-point energy, spin–orbit coupling, a Hubbard U or long-range dispersion forces. VASP gives the energies, forces and stresses, and our own optimiser moves the atoms and the cell, with the stress corrected for the finite cutoff."}, "values": {"volume_Å3_per_atom": 8.74, "density_g_per_cm3": 3.81, "formation_energy_eV_per_atom": -2.965, "cohesive_energy_eV_per_atom": 5.92, "band_gap_eV": 7.12, "least_direct_gap_eV": 7.23, "magnetic_order": "none"}, "structure": {"cell": {"a": 4.729, "c": 13.536}, "sites": [["Mg", "6c", 0, 0, 0.1406], ["Si", "6c", 0, 0, 0.3424], ["O", "18f", 0.0115, 0.3805, 0.9262]], "relaxed_in": "r²SCAN", "starting_structure": "a calculated one from the Materials Project", "before_relaxation": {"space_group": "R-3", "cell": {"a": 4.787, "c": 13.729}, "sites": [["Mg", "6c", 0, 0, 0.1396], ["Si", "6c", 0, 0, 0.3421], ["O", "18f", 0.0114, 0.3815, 0.9265]]}}, "notes_on_the_results": {"notes": ["Relaxed MgSiO₃: space group R-3, 10 atoms in the primitive cell, 8.74 Å³ per atom, 3.81 g/cm³", "Neighbours: Mg has 6 O (3 at 1.99 and 3 at 2.16 Å) [MgO₆ octahedron, angles 71 to 101°]. Si has 6 O (3 at 1.76 and 3 at 1.83 Å) [SiO₆ octahedron, angles 81 to 97°]. O has 2 Si at 1.76 and 1.83 Å and 2 Mg at 1.99 and 2.16 Å. The shortest Mg–Si distance is 2.73 Å, Si–Si 2.74 Å and Mg–Mg 2.82 Å.", "Formation energy: −2.965 eV per atom, from hcp Mg (space group P6_3/mmc), Si (space group Fd-3m) and O₂ molecules.", "Magnetism: no moments survive from a start with parallel spins.", "Band gap (r²SCAN): 7.12 eV, indirect, from a point near k = (0.07, 0.17, 0.06) to Γ. The least direct gap is 7.23 eV, at Γ. Here k is in the reciprocal axes of the conventional cell."]}, "run_times": {"this_calculation": ["VASP, r²SCAN single point, 2 runs (10 atoms): 59 s (245 k-points) and 69 s (4×4×4 k-mesh, spin-polarised, light settings) on 4 vCPUs (AMD EPYC).", "The learned potential PET-OMat, finite-difference Hessian to precondition DFT's relaxation (10 atoms): 9 s on 4 vCPUs (Intel Xeon).", "VASP, r²SCAN relaxation (10 atoms, 4×4×4 k-mesh, 2 steps): 1.9 min on 4 vCPUs (AMD EPYC).", "VASP, r²SCAN single point with band energies (10 atoms, 100 k-points, bands at 200 k-points): 4.4 min on 4 vCPUs (AMD EPYC).", "Together these used 34 vCPU-minutes."]}}